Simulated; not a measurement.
{"formula": "CsRu(PO4)2", "space_group": "P-3", "property": "magnetic ground state among collinear orders", "method": {"name": "r²SCAN", "program": "dft", "known_error": "On insulators without a U in our tests, it told rightly whether a magnet has a net moment or is an antiferromagnet in 124 of 135, missed measured ordered moments by 0.4 μB on average, and gave an order to 9 of 22 that really have none. Its competing phases and elements may have used any of our builds. Put on one zero, their energies agreed within 0.13 meV per atom in nine of ten, but about one magnetic run in fifty ended in another state."}, "notes": ["The moments are spins alone, and a site's is that within a sphere whose radius is about 0.4 of its atom's shortest bond. That holds only a third to three quarters of a 4d or 5d ion's spin.", "A label such as O2 counts that element's sites, in the structure's order."], "caution": "Some of these results are doubtful; see the notes after them.", "values": {"magnetic_order": "antiferromagnetic", "kind_of_order_is_decided_in_this_method": true, "net_moment_μB_per_formula_unit": 0.0, "site_moments_μB": {"Ru": [1.49, -1.49], "O2": [0.09, -0.09]}, "list_of_orders": [{"order": "the ground state's order (spins opposed in 2/3 of the Ru–Ru pairs at 4.84 Å and all at 9.17 Å)", "energy_meV_per_magnetic_atom": -31}, {"order": "spins opposed in 2/3 of the Ru–Ru pairs at 4.84 Å and none at 9.17 Å", "energy_meV_per_magnetic_atom": -31}, {"order": "parallel spins", "energy_meV_per_magnetic_atom": 0}, {"order": "spins opposed in none of the Ru–Ru pairs at 4.84 Å and all at 9.17 Å", "energy_meV_per_magnetic_atom": 0.0}]}, "structure": {"cell": {"a": 4.852, "c": 9.147}, "sites": [["Cs", "1a", 0, 0, 0], ["Ru", "1b", 0, 0, 0.5], ["P", "2d", "1/3", "2/3", 0.3155], ["O", "2d", "1/3", "2/3", 0.1532], ["O", "6g", 0.0565, 0.3484, 0.377]], "relaxed_in": "r²SCAN", "starting_structure": "a calculated one, made by putting other elements into a structure from the Materials Project or the Crystallography Open Database and relaxing it with the learned potential PET-OMat"}, "ground_state": {"method": "r²SCAN", "program": "dft", "energy_above_hull_meV_per_atom": 0}, "notes_on_the_results": {"notes": ["By their coarse meshes of k-points, the list's energies can be several meV off.", "Spins are opposed in 2/3 of the Ru–Ru pairs at 4.85 Å. The spins form alternating (011) layers, 3.8 Å apart.", "This is the lowest state found from five collinear starts. The list's distances and energies, per Ru, are from rougher runs with fewer k-points, on the structure relaxed from parallel spins. With the two compared states relaxed and with the full k-points, this state lies 33 meV per Ru below parallel spins. The list leaves out the state without moments, which lies at +743.", "By our own fit to the orders' energies, the Ru–Ru pairs at 4.84 Å favour opposed spins, yet this order has 1/3 of them parallel. So a non-collinear order, which this search leaves out, is likely to be lower.", "Without a U, the gap in r²SCAN of a compound with moments on an open d shell can be several times too narrow.", "The ground state leaves out spin–orbit coupling, which is strong on Ru, and can change or remove the moments, and with them the order and any gap."]}}